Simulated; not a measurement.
{"formula": "YSc3Sb4", "space_group": "Cmmm", "property": "relaxed structure and formation energy", "method": {"name": "r²SCAN+rVV10", "program": "dft"}, "notes": ["A learned potential took the relaxation's first steps, and DFT finished it. No distortion of lower symmetry was looked for, except any that an order of spins or orbitals brings, so the crystal may be unstable against one.", "The values with spin–orbit coupling rest on a further run, with no atom moved. All the others leave it out.", "The hull is built from a list of measured and predicted phases of these elements, in the same method. Most of those were relaxed by a learned potential and then loosely by DFT, which in a few left the potential's cell as it was.", "In our tests the cohesive energies of 22 transition metals missed by 0.4 eV per atom on average, and a compound carries its elements' errors in proportion.", "The states at the Fermi level are averaged over about 0.1 eV.", "A label such as Sc1 counts that element's sites, in the structure's order.", "The formation energy is relative to hcp Y (ferromagnetic in r²SCAN+rVV10, unlike the real metal; the moments lower that metal by about 40 meV per Y atom), hcp Sc (ferromagnetic in r²SCAN+rVV10, unlike the real metal; the moments lower that metal by about 40 meV per Sc atom) and rhombohedral Sb.", "Our list of phases has no other structure of this formula, so none was compared."], "values": {"formation_energy_eV_per_atom": -1.185, "energy_above_hull_meV_per_atom": 14, "cohesive_energy_eV_per_atom": 4.71, "band_gap_eV": 0.0, "states_at_fermi_level_per_eV_per_atom": 0.14, "unenhanced_sommerfeld_coefficient_mJ_per_K2_per_mol_of_atoms": 0.33, "density_g_per_cm3": 5.62, "volume_Å3_per_atom": 26.26, "magnetic_order": "none", "formation_energy_with_spin_orbit_eV_per_atom": -1.187, "band_gap_with_spin_orbit_eV": 0.0, "states_at_fermi_level_with_spin_orbit_per_eV_per_atom": 0.13, "dimensions_of_bonding": 3, "is_polar": false, "nearest_neighbours_Å": {"Sc–Sb": 2.91, "Y–Sb": 3.03}, "neighbours": {"Y": "6 Sb at 3.03 Å [octahedron]", "Sc1": "6 Sb at 2.91 Å [octahedron]", "Sc2": "6 Sb at 2.97 Å [octahedron]", "Sb1": "4 Sc (2 at 2.91 and 2 at 2.97 Å) and 2 Y at 3.03 Å", "Sb2": "5 Sc (1 at 2.91 and 4 at 2.97 Å) and 1 Y at 3.03 Å"}, "lowest_mixture_of_other_formulas": [{"formula": "ScSb", "space_group": "Fm-3m", "share_of_atoms": 0.75, "formation_energy_eV_per_atom": -1.13, "structure_is_from": "the Materials Project"}, {"formula": "YSb", "space_group": "Fm-3m", "share_of_atoms": 0.25, "formation_energy_eV_per_atom": -1.405, "structure_is_from": "the Materials Project"}], "energy_above_that_mixture_meV_per_atom": 14}, "structure": {"cell": {"a": 8.406, "b": 11.894, "c": 4.202}, "sites": [["Y", "2a", 0, 0, 0], ["Sc", "2b", 0.5, 0, 0], ["Sc", "4f", 0.25, 0.25, 0.5], ["Sb", "4h", 0.2603, 0, 0.5], ["Sb", "4i", 0, 0.2552, 0]], "relaxed_in": "r²SCAN+rVV10", "before_relaxation": {"source": "a calculated one from the Alexandria database", "space_group": "Cmmm", "cell": {"a": 8.447, "b": 11.947, "c": 4.225}, "sites": [["Y", "2a", 0, 0, 0], ["Sc", "2b", 0.5, 0, 0], ["Sc", "4f", 0.25, 0.25, 0.5], ["Sb", "4h", 0.2605, 0, 0.5], ["Sb", "4i", 0, 0.2553, 0]]}}, "notes_on_the_results": {"notes": ["No lower state came from starting with parallel spins.", "Its electrons could fill whole bands, but these overlap the next by at least 1.32 eV."], "on_the_method": {"known_error": "On compounds with a large volume per atom in our tests, it missed measured formation enthalpies by 0.06 eV per atom and volumes by 1.7% on average. Its competing phases and elements may have used any of our builds. Put on one zero, their energies agreed within 0.13 meV per atom in nine of ten, but about one magnetic run in fifty ended in another state."}}, "run_times": {"relaxation_and_ground_state": ["The learned potential PET-MAD, first guess at the structure, which DFT may not use (8 atoms): 9 s on 4 vCPUs (AMD EPYC).", "r²SCAN+rVV10 single point, 4 runs (8 atoms): from 6 s (54 k-points, spin-polarised) to 20 s (144 k-points, spin-polarised, light settings) on 4 vCPUs, summing to 55 s.", "r²SCAN+rVV10 single point (8 atoms, 432 k-points): 13 s on 16 vCPUs (Intel Xeon).", "r²SCAN+rVV10 relaxation (8 atoms, 225 k-points, 5 steps): 9 s on 16 vCPUs (Intel Xeon).", "r²SCAN+rVV10 single point with band energies (8 atoms, 240 k-points, bands at 188 k-points): 12 s on 16 vCPUs (Intel Xeon).", "r²SCAN+rVV10 single point with density of states (8 atoms, 96 k-points, 768-point k-mesh for the density of states): 11 s on 16 vCPUs (Intel Xeon).", "r²SCAN+rVV10+SOC single point with density of states (8 atoms, 96 k-points, 768-point k-mesh for the density of states): 27 s on 16 vCPUs (Intel Xeon).", "Together these used 23 vCPU-minutes."]}}